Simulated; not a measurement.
{"formula": "La2AuSn", "space_group": "P2_1/m", "property": "electric field gradients and quadrupole couplings", "method": {"name": "r²SCAN", "program": "dft", "known_error": "These runs use the DFT code's usual PAW data, as the ground state did."}, "notes": ["The gradients are for atoms at rest. Vzz is the tensor's principal value of largest size. A coupling is the size of eQVzz/h, for the isotope's tabulated quadrupole moment Q (Stone, IAEA, INDC(NDS)-0833, 2021). A site's number counts its element's sites in the structure's order.", "Spin–orbit coupling is left out, which can move the gradients at and beside Au and Sn. In our tests it moved some heavy elements' by next to nothing, and Bi's in Bi₂Se₃ by over half.", "The gradients are those of the magnetic state, whose order, uneven filling of the orbitals or slight distortion can give a site a gradient or an asymmetry that the structure's symmetry forbids. Where it makes a site's atoms differ, the largest is given. An NQR line leaves out the hyperfine field of that order, which would split it."], "caution": "Some of these results are doubtful; see the notes after them.", "values": {"sites": {"La1": {"Vzz_1e21_V_per_m2": 2.18, "asymmetry": 0.94, "isotope": "139La", "quadrupole_coupling_size_MHz": 10.8, "highest_NQR_line_MHz": 2.1}, "La2": {"Vzz_1e21_V_per_m2": 4.09, "asymmetry": 0.82, "isotope": "139La", "quadrupole_coupling_size_MHz": 20.4, "highest_NQR_line_MHz": 4.05}, "Au": {"Vzz_1e21_V_per_m2": 28.1, "asymmetry": 0.5, "Vzz_axis": "along c", "isotope": "197Au", "quadrupole_coupling_size_MHz": 371, "highest_NQR_line_MHz": 193}, "Sn": {"Vzz_1e21_V_per_m2": 6.13, "asymmetry": 0.98}}}, "structure": {"cell": {"a": 6.432, "b": 4.61, "c": 8.777, "beta": 110.72}, "sites": [["La", "2e", 0.2167, 0.25, 0.4398], ["La", "2e", 0.2212, 0.25, 0.9162], ["Au", "2e", 0.6645, 0.25, 0.2953], ["Sn", "2e", 0.6657, 0.25, 0.7921]], "relaxed_in": "r²SCAN", "starting_structure": "a calculated one from the Alexandria database"}, "ground_state": {"method": "r²SCAN", "program": "dft", "energy_above_hull_meV_per_atom": 45, "magnetic_order": "ferromagnetic", "kind_of_order_is_decided_in_this_method": false}, "notes_on_the_results": {"notes": ["By Löwdin's projections in the DFT code, Au's d orbitals hold 9.58 electrons, and dxy + dx²−y² − (dxz + dyz)/2 − dz² is −0.02, with z along the axis of Vzz. These counts move charge from anions to cations, so they compare only between sites with like neighbours, and to about 0.03 electron. A positive imbalance makes Vzz more positive, but uneven p orbitals, which aren't counted, often outweigh it.", "The gradient at Au is less sure than the known error says. Those of linear gold(I) were 11 to 38% too small, and those of square-planar gold(III) up to 1.9 mm/s off, most of all where the measured one is near zero.", "At La1, La2 and Sn, a coarser mesh of k-points may change the gradient by up to a quarter, or by 0.04 × 10²¹ V/m² where it is small.", "Where the asymmetry is near 1, Vzz's sign and axis say little.", "The remaining notes are on the crystal's structure and ground state.", "The magnetic order is undecided, since the lowest states are too close to rank with confidence. DFT often gives a metal weak moments that the real one lacks, so this one's may not be real."]}, "run_times": {"this_property": ["r²SCAN single point with electric field gradients (8 atoms, 1,584 k-points, spin-polarised): 6.0 min on 16 vCPUs (Intel Xeon).", "r²SCAN single point with electric field gradients on a coarser k-mesh as a check (8 atoms, 756 k-points, spin-polarised): 2.4 min on 16 vCPUs (Intel Xeon).", "r²SCAN single point (8 atoms, 360 k-points, spin-polarised): 58 s on 16 vCPUs (AMD EPYC).", "Together these used 2.5 vCPU-hours."]}}